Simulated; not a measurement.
{"series": "Ge on the Si site of amorphous SiO₂ in a stack of SiO₂ on Si₃N₄, by its depth at interface 1, Si₃N₄ under SiO₂", "what_changes": "its depth, and with it the local bonds and strain, and the potential of any built-in field, which in a glass is an accident of this small cell", "about": "These values are gathered from the members' own records, and the series may have further members that aren't given here. A pair of members is compared in the methods that have both. The methods disagree on it if two put it in opposite orders, each by more than any stated margin, and it's otherwise too close to tell if one is within that margin. Signs are counted likewise. A percentage is null where the mean size is within the margin. Agreement between methods doesn't show that they're right.", "quantities": [{"quantity": "the level 0/−1, in eV over the valence edge of amorphous Si₃N₄", "methods_and_checks": ["Plane-wave PAW DFT, with waves that fade out about a cutoff of 510 eV and end at 561, the one k-point (¼, ¼, ¼) and 0.01 eV of Gaussian smearing. The meta-GGA r²SCAN and the screened hybrid HSE06 each relaxed all the atoms, at a fixed lattice. Each cell is a periodic stack of 200 to 350 atoms or so, and a charge's images are corrected for in a model of layered dielectrics. Each charge has the lowest form that a search found near that site with the charge kept at the defect. Where a level lies outside the stack's gap, one of its charges is only metastable, and may lie several eV over a form that gives its carrier to the bands. A layer's band edges are calculated apart, in the same functional on a k-mesh, and lined up by the potential at its inner atoms. They are the bulk material's, and lack a thin layer's confinement, though a monolayer's are those of the lone sheet. A crystal's have r²SCAN's shift from spin–orbit coupling, which nothing else has, and a glass's lie in the tails of its bands. Against 10 measured levels of dangling bonds at Si and SiC under SiO₂, HSE06 was 0.58 eV off on average (28% of the gap). That failed our check, as it did no better between like cases than predicting no change. On Si its +1/0 levels were on average 0.31 eV too low (28%), and its 0/−1 levels 0.13 eV too high (12%). On SiC those of a C adatom over a second-layer C, which may not be the measured centre, were 2.01 eV too high (62%). Against 46 measured levels of main-group defects in bulk crystals, placed in the middle of such stacks' channels, HSE06 gave a value for 43, and was 0.13 eV off on average (7% of the gap). That missed our marks, but beat predicting no change between like cases. Against 24 measured levels of transition metals placed likewise, HSE06 was 0.18 eV off on average (13% of the gap). That passed our check. Against 9 measured levels in insulators, which are less surely assigned, HSE06 gave a value for 7, and was 0.54 eV off on average (8% of the insulator's calculated gap), mostly too low. That missed our marks, but beat predicting no change between like cases. Against 36 measured valence offsets at insulators, HSE06 was 0.73 eV off on average (36% of their size), mostly too low. That missed our marks, but beat predicting no change between like cases. HSE06's isotropic hyperfine couplings were a median of 22% from 9 measured ones. That missed our marks, but beat predicting no change between like cases."], "members": [{"member": "0.5 Å into the amorphous Si₃N₄ from interface 1, Si₃N₄ under SiO₂ (at Si169, which was bonded to three O and one N)", "note": "In HSE06 these two charges are never the lowest together. In charge −2 the atoms ended in different forms in HSE06 and r²SCAN, so part of their difference is one of structure.", "HSE06": 3.68, "HISS": 4.44, "TASK": 3.19, "r²SCAN": 2.91}, {"member": "0.2 Å into the amorphous SiO₂ from interface 1, Si₃N₄ under SiO₂ (at Si148, which was bonded to three O and one N)", "note": "In HSE06 these two charges are never the lowest together.", "HSE06": 3.87, "HISS": 4.59, "TASK": 3.44, "r²SCAN": 3.04}, {"member": "1.7 Å into the amorphous SiO₂ from interface 1, Si₃N₄ under SiO₂ (at Si181, which was bonded to four O)", "note": "In HSE06 these two charges are never the lowest together.", "HSE06": 3.05, "HISS": 3.74, "TASK": 2.71, "r²SCAN": 2.26}, {"member": "5.3 Å into the amorphous SiO₂ from interface 1, Si₃N₄ under SiO₂ (at Si164, which was bonded to four O)", "note": "In HSE06 these two charges are never the lowest together. A cell of twice the area moves HSE06's energy of charge −2 by +0.15 eV, so the values aren't converged to better than that.", "HSE06": 4.23, "HISS": 4.89, "TASK": 3.92, "r²SCAN": 3.43}], "agreement": {"margin": 0.05, "HISS against HSE06": {"on_each_member's_sign": {"agree": 4, "disagree": 0}, "on_each_pair's_order": {"agree": 6, "disagree": 0}, "mean_difference": 0.707, "mean_absolute_difference_as_percent_of_the_mean_size": 19.1, "mean_absolute_difference_in_changes_between_members_as_percent_of_their_mean_size": 8.8}, "TASK against HSE06": {"on_each_member's_sign": {"agree": 4, "disagree": 0}, "on_each_pair's_order": {"agree": 6, "disagree": 0}, "mean_difference": -0.393, "mean_absolute_difference_as_percent_of_the_mean_size": 10.6, "mean_absolute_difference_in_changes_between_members_as_percent_of_their_mean_size": 16.9}, "r²SCAN against HSE06": {"on_each_member's_sign": {"agree": 4, "disagree": 0}, "on_each_pair's_order": {"agree": 6, "disagree": 0}, "mean_difference": -0.798, "mean_absolute_difference_as_percent_of_the_mean_size": 21.5, "mean_absolute_difference_in_changes_between_members_as_percent_of_their_mean_size": 5.1}}}, {"quantity": "the level 0/−2, in eV over the valence edge of amorphous Si₃N₄", "methods_and_checks": ["Plane-wave PAW DFT, with waves that fade out about a cutoff of 510 eV and end at 561, the one k-point (¼, ¼, ¼) and 0.01 eV of Gaussian smearing. The meta-GGA r²SCAN and the screened hybrid HSE06 each relaxed all the atoms, at a fixed lattice. Each cell is a periodic stack of 200 to 350 atoms or so, and a charge's images are corrected for in a model of layered dielectrics. Each charge has the lowest form that a search found near that site with the charge kept at the defect. Where a level lies outside the stack's gap, one of its charges is only metastable, and may lie several eV over a form that gives its carrier to the bands. A layer's band edges are calculated apart, in the same functional on a k-mesh, and lined up by the potential at its inner atoms. They are the bulk material's, and lack a thin layer's confinement, though a monolayer's are those of the lone sheet. A crystal's have r²SCAN's shift from spin–orbit coupling, which nothing else has, and a glass's lie in the tails of its bands. Against 10 measured levels of dangling bonds at Si and SiC under SiO₂, HSE06 was 0.58 eV off on average (28% of the gap). That failed our check, as it did no better between like cases than predicting no change. On Si its +1/0 levels were on average 0.31 eV too low (28%), and its 0/−1 levels 0.13 eV too high (12%). On SiC those of a C adatom over a second-layer C, which may not be the measured centre, were 2.01 eV too high (62%). Against 46 measured levels of main-group defects in bulk crystals, placed in the middle of such stacks' channels, HSE06 gave a value for 43, and was 0.13 eV off on average (7% of the gap). That missed our marks, but beat predicting no change between like cases. Against 24 measured levels of transition metals placed likewise, HSE06 was 0.18 eV off on average (13% of the gap). That passed our check. Against 9 measured levels in insulators, which are less surely assigned, HSE06 gave a value for 7, and was 0.54 eV off on average (8% of the insulator's calculated gap), mostly too low. That missed our marks, but beat predicting no change between like cases. Against 36 measured valence offsets at insulators, HSE06 was 0.73 eV off on average (36% of their size), mostly too low. That missed our marks, but beat predicting no change between like cases. HSE06's isotropic hyperfine couplings were a median of 22% from 9 measured ones. That missed our marks, but beat predicting no change between like cases."], "members": [{"member": "0.5 Å into the amorphous Si₃N₄ from interface 1, Si₃N₄ under SiO₂ (at Si169, which was bonded to three O and one N)", "note": "In charge −2 the atoms ended in different forms in HSE06 and r²SCAN, so part of their difference is one of structure.", "HSE06": 3.38, "HISS": 3.99, "TASK": 2.97, "r²SCAN": 2.68}, {"member": "0.2 Å into the amorphous SiO₂ from interface 1, Si₃N₄ under SiO₂ (at Si148, which was bonded to three O and one N)", "HSE06": 3.36, "HISS": 4.03, "TASK": 2.93, "r²SCAN": 2.62}, {"member": "1.7 Å into the amorphous SiO₂ from interface 1, Si₃N₄ under SiO₂ (at Si181, which was bonded to four O)", "HSE06": 2.7, "HISS": 3.34, "TASK": 2.35, "r²SCAN": 1.98}, {"member": "5.3 Å into the amorphous SiO₂ from interface 1, Si₃N₄ under SiO₂ (at Si164, which was bonded to four O)", "note": "A cell of twice the area moves HSE06's energy of charge −2 by +0.15 eV, so the values aren't converged to better than that.", "HSE06": 3.76, "HISS": 4.41, "TASK": 3.37, "r²SCAN": 3.04}], "agreement": {"margin": 0.05, "HISS against HSE06": {"on_each_member's_sign": {"agree": 4, "disagree": 0}, "on_each_pair's_order": {"agree": 5, "disagree": 0, "too_close_to_tell": 1}, "mean_difference": 0.643, "mean_absolute_difference_as_percent_of_the_mean_size": 19.5, "mean_absolute_difference_in_changes_between_members_as_percent_of_their_mean_size": 5.9}, "TASK against HSE06": {"on_each_member's_sign": {"agree": 4, "disagree": 0}, "on_each_pair's_order": {"agree": 5, "disagree": 0, "too_close_to_tell": 1}, "mean_difference": -0.395, "mean_absolute_difference_as_percent_of_the_mean_size": 12.0, "mean_absolute_difference_in_changes_between_members_as_percent_of_their_mean_size": 8.1}, "r²SCAN against HSE06": {"on_each_member's_sign": {"agree": 4, "disagree": 0}, "on_each_pair's_order": {"agree": 5, "disagree": 0, "too_close_to_tell": 1}, "mean_difference": -0.72, "mean_absolute_difference_as_percent_of_the_mean_size": 21.8, "mean_absolute_difference_in_changes_between_members_as_percent_of_their_mean_size": 3.8}}}, {"quantity": "the level −1/−2, in eV over the valence edge of amorphous Si₃N₄", "methods_and_checks": ["Plane-wave PAW DFT, with waves that fade out about a cutoff of 510 eV and end at 561, the one k-point (¼, ¼, ¼) and 0.01 eV of Gaussian smearing. The meta-GGA r²SCAN and the screened hybrid HSE06 each relaxed all the atoms, at a fixed lattice. Each cell is a periodic stack of 200 to 350 atoms or so, and a charge's images are corrected for in a model of layered dielectrics. Each charge has the lowest form that a search found near that site with the charge kept at the defect. Where a level lies outside the stack's gap, one of its charges is only metastable, and may lie several eV over a form that gives its carrier to the bands. A layer's band edges are calculated apart, in the same functional on a k-mesh, and lined up by the potential at its inner atoms. They are the bulk material's, and lack a thin layer's confinement, though a monolayer's are those of the lone sheet. A crystal's have r²SCAN's shift from spin–orbit coupling, which nothing else has, and a glass's lie in the tails of its bands. Against 10 measured levels of dangling bonds at Si and SiC under SiO₂, HSE06 was 0.58 eV off on average (28% of the gap). That failed our check, as it did no better between like cases than predicting no change. On Si its +1/0 levels were on average 0.31 eV too low (28%), and its 0/−1 levels 0.13 eV too high (12%). On SiC those of a C adatom over a second-layer C, which may not be the measured centre, were 2.01 eV too high (62%). Against 46 measured levels of main-group defects in bulk crystals, placed in the middle of such stacks' channels, HSE06 gave a value for 43, and was 0.13 eV off on average (7% of the gap). That missed our marks, but beat predicting no change between like cases. Against 24 measured levels of transition metals placed likewise, HSE06 was 0.18 eV off on average (13% of the gap). That passed our check. Against 9 measured levels in insulators, which are less surely assigned, HSE06 gave a value for 7, and was 0.54 eV off on average (8% of the insulator's calculated gap), mostly too low. That missed our marks, but beat predicting no change between like cases. Against 36 measured valence offsets at insulators, HSE06 was 0.73 eV off on average (36% of their size), mostly too low. That missed our marks, but beat predicting no change between like cases. HSE06's isotropic hyperfine couplings were a median of 22% from 9 measured ones. That missed our marks, but beat predicting no change between like cases."], "members": [{"member": "0.5 Å into the amorphous Si₃N₄ from interface 1, Si₃N₄ under SiO₂ (at Si169, which was bonded to three O and one N)", "note": "In HSE06 these two charges are never the lowest together. In charge −2 the atoms ended in different forms in HSE06 and r²SCAN, so part of their difference is one of structure.", "HSE06": 3.07, "HISS": 3.54, "TASK": 2.76, "r²SCAN": 2.45}, {"member": "0.2 Å into the amorphous SiO₂ from interface 1, Si₃N₄ under SiO₂ (at Si148, which was bonded to three O and one N)", "note": "In HSE06 these two charges are never the lowest together.", "HSE06": 2.85, "HISS": 3.46, "TASK": 2.42, "r²SCAN": 2.2}, {"member": "1.7 Å into the amorphous SiO₂ from interface 1, Si₃N₄ under SiO₂ (at Si181, which was bonded to four O)", "note": "In HSE06 these two charges are never the lowest together.", "HSE06": 2.34, "HISS": 2.94, "TASK": 1.98, "r²SCAN": 1.7}, {"member": "5.3 Å into the amorphous SiO₂ from interface 1, Si₃N₄ under SiO₂ (at Si164, which was bonded to four O)", "note": "In HSE06 these two charges are never the lowest together. A cell of twice the area moves HSE06's energy of charge −2 by +0.15 eV, so the values aren't converged to better than that.", "HSE06": 3.29, "HISS": 3.94, "TASK": 2.82, "r²SCAN": 2.64}], "agreement": {"margin": 0.05, "HISS against HSE06": {"on_each_member's_sign": {"agree": 4, "disagree": 0}, "on_each_pair's_order": {"agree": 6, "disagree": 0}, "mean_difference": 0.583, "mean_absolute_difference_as_percent_of_the_mean_size": 20.2, "mean_absolute_difference_in_changes_between_members_as_percent_of_their_mean_size": 17.9}, "TASK against HSE06": {"on_each_member's_sign": {"agree": 4, "disagree": 0}, "on_each_pair's_order": {"agree": 6, "disagree": 0}, "mean_difference": -0.393, "mean_absolute_difference_as_percent_of_the_mean_size": 13.6, "mean_absolute_difference_in_changes_between_members_as_percent_of_their_mean_size": 17.9}, "r²SCAN against HSE06": {"on_each_member's_sign": {"agree": 4, "disagree": 0}, "on_each_pair's_order": {"agree": 6, "disagree": 0}, "mean_difference": -0.64, "mean_absolute_difference_as_percent_of_the_mean_size": 22.2, "mean_absolute_difference_in_changes_between_members_as_percent_of_their_mean_size": 3.3}}}, {"quantity": "the formation energy of charge 0, in eV, with atoms exchanged with their elements", "methods_and_checks": ["Plane-wave PAW DFT, with waves that fade out about a cutoff of 510 eV and end at 561, the one k-point (¼, ¼, ¼) and 0.01 eV of Gaussian smearing. The meta-GGA r²SCAN and the screened hybrid HSE06 each relaxed all the atoms, at a fixed lattice. Each cell is a periodic stack of 200 to 350 atoms or so, and a charge's images are corrected for in a model of layered dielectrics. Each charge has the lowest form that a search found near that site with the charge kept at the defect. Where a level lies outside the stack's gap, one of its charges is only metastable, and may lie several eV over a form that gives its carrier to the bands. A layer's band edges are calculated apart, in the same functional on a k-mesh, and lined up by the potential at its inner atoms. They are the bulk material's, and lack a thin layer's confinement, though a monolayer's are those of the lone sheet. A crystal's have r²SCAN's shift from spin–orbit coupling, which nothing else has, and a glass's lie in the tails of its bands. Against 10 measured levels of dangling bonds at Si and SiC under SiO₂, HSE06 was 0.58 eV off on average (28% of the gap). That failed our check, as it did no better between like cases than predicting no change. On Si its +1/0 levels were on average 0.31 eV too low (28%), and its 0/−1 levels 0.13 eV too high (12%). On SiC those of a C adatom over a second-layer C, which may not be the measured centre, were 2.01 eV too high (62%). Against 46 measured levels of main-group defects in bulk crystals, placed in the middle of such stacks' channels, HSE06 gave a value for 43, and was 0.13 eV off on average (7% of the gap). That missed our marks, but beat predicting no change between like cases. Against 24 measured levels of transition metals placed likewise, HSE06 was 0.18 eV off on average (13% of the gap). That passed our check. Against 9 measured levels in insulators, which are less surely assigned, HSE06 gave a value for 7, and was 0.54 eV off on average (8% of the insulator's calculated gap), mostly too low. That missed our marks, but beat predicting no change between like cases. Against 36 measured valence offsets at insulators, HSE06 was 0.73 eV off on average (36% of their size), mostly too low. That missed our marks, but beat predicting no change between like cases. HSE06's isotropic hyperfine couplings were a median of 22% from 9 measured ones. That missed our marks, but beat predicting no change between like cases."], "members": [{"member": "0.5 Å into the amorphous Si₃N₄ from interface 1, Si₃N₄ under SiO₂ (at Si169, which was bonded to three O and one N)", "note": "In charge −2 the atoms ended in different forms in HSE06 and r²SCAN, so part of their difference is one of structure.", "HSE06": 3.07, "HISS": 3.24, "r²SCAN": 3.16}, {"member": "0.2 Å into the amorphous SiO₂ from interface 1, Si₃N₄ under SiO₂ (at Si148, which was bonded to three O and one N)", "HSE06": 3.5, "HISS": 3.68, "r²SCAN": 3.59}, {"member": "1.7 Å into the amorphous SiO₂ from interface 1, Si₃N₄ under SiO₂ (at Si181, which was bonded to four O)", "HSE06": 3.31, "HISS": 3.5, "r²SCAN": 3.41}, {"member": "5.3 Å into the amorphous SiO₂ from interface 1, Si₃N₄ under SiO₂ (at Si164, which was bonded to four O)", "note": "A cell of twice the area moves HSE06's energy of charge −2 by +0.15 eV, so the values aren't converged to better than that.", "HSE06": 3.71, "HISS": 3.92, "r²SCAN": 3.8}], "agreement": {"margin": 0.05, "all methods": {"on_each_member's_sign": {"agree": 4, "disagree": 0}, "on_each_pair's_order": {"agree": 6, "disagree": 0}}, "HISS against HSE06": {"on_each_member's_sign": {"agree": 4, "disagree": 0}, "on_each_pair's_order": {"agree": 6, "disagree": 0}, "mean_difference": 0.188, "mean_absolute_difference_as_percent_of_the_mean_size": 5.5, "mean_absolute_difference_in_changes_between_members_as_percent_of_their_mean_size": 6.2}, "r²SCAN against HSE06": {"on_each_member's_sign": {"agree": 4, "disagree": 0}, "on_each_pair's_order": {"agree": 6, "disagree": 0}, "mean_difference": 0.0925, "mean_absolute_difference_as_percent_of_the_mean_size": 2.7, "mean_absolute_difference_in_changes_between_members_as_percent_of_their_mean_size": 1.4}}}, {"quantity": "the formation energy of charge −1, in eV, with atoms exchanged with their elements and the Fermi level at the valence edge of amorphous Si₃N₄", "methods_and_checks": ["Plane-wave PAW DFT, with waves that fade out about a cutoff of 510 eV and end at 561, the one k-point (¼, ¼, ¼) and 0.01 eV of Gaussian smearing. The meta-GGA r²SCAN and the screened hybrid HSE06 each relaxed all the atoms, at a fixed lattice. Each cell is a periodic stack of 200 to 350 atoms or so, and a charge's images are corrected for in a model of layered dielectrics. Each charge has the lowest form that a search found near that site with the charge kept at the defect. Where a level lies outside the stack's gap, one of its charges is only metastable, and may lie several eV over a form that gives its carrier to the bands. A layer's band edges are calculated apart, in the same functional on a k-mesh, and lined up by the potential at its inner atoms. They are the bulk material's, and lack a thin layer's confinement, though a monolayer's are those of the lone sheet. A crystal's have r²SCAN's shift from spin–orbit coupling, which nothing else has, and a glass's lie in the tails of its bands. Against 10 measured levels of dangling bonds at Si and SiC under SiO₂, HSE06 was 0.58 eV off on average (28% of the gap). That failed our check, as it did no better between like cases than predicting no change. On Si its +1/0 levels were on average 0.31 eV too low (28%), and its 0/−1 levels 0.13 eV too high (12%). On SiC those of a C adatom over a second-layer C, which may not be the measured centre, were 2.01 eV too high (62%). Against 46 measured levels of main-group defects in bulk crystals, placed in the middle of such stacks' channels, HSE06 gave a value for 43, and was 0.13 eV off on average (7% of the gap). That missed our marks, but beat predicting no change between like cases. Against 24 measured levels of transition metals placed likewise, HSE06 was 0.18 eV off on average (13% of the gap). That passed our check. Against 9 measured levels in insulators, which are less surely assigned, HSE06 gave a value for 7, and was 0.54 eV off on average (8% of the insulator's calculated gap), mostly too low. That missed our marks, but beat predicting no change between like cases. Against 36 measured valence offsets at insulators, HSE06 was 0.73 eV off on average (36% of their size), mostly too low. That missed our marks, but beat predicting no change between like cases. HSE06's isotropic hyperfine couplings were a median of 22% from 9 measured ones. That missed our marks, but beat predicting no change between like cases."], "members": [{"member": "0.5 Å into the amorphous Si₃N₄ from interface 1, Si₃N₄ under SiO₂ (at Si169, which was bonded to three O and one N)", "note": "In charge −2 the atoms ended in different forms in HSE06 and r²SCAN, so part of their difference is one of structure.", "HSE06": 6.75, "HISS": 7.68, "r²SCAN": 6.07}, {"member": "0.2 Å into the amorphous SiO₂ from interface 1, Si₃N₄ under SiO₂ (at Si148, which was bonded to three O and one N)", "HSE06": 7.37, "HISS": 8.28, "r²SCAN": 6.63}, {"member": "1.7 Å into the amorphous SiO₂ from interface 1, Si₃N₄ under SiO₂ (at Si181, which was bonded to four O)", "HSE06": 6.36, "HISS": 7.24, "r²SCAN": 5.67}, {"member": "5.3 Å into the amorphous SiO₂ from interface 1, Si₃N₄ under SiO₂ (at Si164, which was bonded to four O)", "note": "A cell of twice the area moves HSE06's energy of charge −2 by +0.15 eV, so the values aren't converged to better than that.", "HSE06": 7.94, "HISS": 8.81, "r²SCAN": 7.23}], "agreement": {"margin": 0.05, "all methods": {"on_each_member's_sign": {"agree": 4, "disagree": 0}, "on_each_pair's_order": {"agree": 6, "disagree": 0}}, "HISS against HSE06": {"on_each_member's_sign": {"agree": 4, "disagree": 0}, "on_each_pair's_order": {"agree": 6, "disagree": 0}, "mean_difference": 0.897, "mean_absolute_difference_as_percent_of_the_mean_size": 12.6, "mean_absolute_difference_in_changes_between_members_as_percent_of_their_mean_size": 3.9}, "r²SCAN against HSE06": {"on_each_member's_sign": {"agree": 4, "disagree": 0}, "on_each_pair's_order": {"agree": 6, "disagree": 0}, "mean_difference": -0.705, "mean_absolute_difference_as_percent_of_the_mean_size": 9.9, "mean_absolute_difference_in_changes_between_members_as_percent_of_their_mean_size": 3.7}}}, {"quantity": "the formation energy of charge −2, in eV, with atoms exchanged with their elements and the Fermi level at the valence edge of amorphous Si₃N₄", "methods_and_checks": ["Plane-wave PAW DFT, with waves that fade out about a cutoff of 510 eV and end at 561, the one k-point (¼, ¼, ¼) and 0.01 eV of Gaussian smearing. The meta-GGA r²SCAN and the screened hybrid HSE06 each relaxed all the atoms, at a fixed lattice. Each cell is a periodic stack of 200 to 350 atoms or so, and a charge's images are corrected for in a model of layered dielectrics. Each charge has the lowest form that a search found near that site with the charge kept at the defect. Where a level lies outside the stack's gap, one of its charges is only metastable, and may lie several eV over a form that gives its carrier to the bands. A layer's band edges are calculated apart, in the same functional on a k-mesh, and lined up by the potential at its inner atoms. They are the bulk material's, and lack a thin layer's confinement, though a monolayer's are those of the lone sheet. A crystal's have r²SCAN's shift from spin–orbit coupling, which nothing else has, and a glass's lie in the tails of its bands. Against 10 measured levels of dangling bonds at Si and SiC under SiO₂, HSE06 was 0.58 eV off on average (28% of the gap). That failed our check, as it did no better between like cases than predicting no change. On Si its +1/0 levels were on average 0.31 eV too low (28%), and its 0/−1 levels 0.13 eV too high (12%). On SiC those of a C adatom over a second-layer C, which may not be the measured centre, were 2.01 eV too high (62%). Against 46 measured levels of main-group defects in bulk crystals, placed in the middle of such stacks' channels, HSE06 gave a value for 43, and was 0.13 eV off on average (7% of the gap). That missed our marks, but beat predicting no change between like cases. Against 24 measured levels of transition metals placed likewise, HSE06 was 0.18 eV off on average (13% of the gap). That passed our check. Against 9 measured levels in insulators, which are less surely assigned, HSE06 gave a value for 7, and was 0.54 eV off on average (8% of the insulator's calculated gap), mostly too low. That missed our marks, but beat predicting no change between like cases. Against 36 measured valence offsets at insulators, HSE06 was 0.73 eV off on average (36% of their size), mostly too low. That missed our marks, but beat predicting no change between like cases. HSE06's isotropic hyperfine couplings were a median of 22% from 9 measured ones. That missed our marks, but beat predicting no change between like cases."], "members": [{"member": "0.5 Å into the amorphous Si₃N₄ from interface 1, Si₃N₄ under SiO₂ (at Si169, which was bonded to three O and one N)", "note": "In charge −2 the atoms ended in different forms in HSE06 and r²SCAN, so part of their difference is one of structure.", "HSE06": 9.82, "HISS": 11.22, "r²SCAN": 8.52}, {"member": "0.2 Å into the amorphous SiO₂ from interface 1, Si₃N₄ under SiO₂ (at Si148, which was bonded to three O and one N)", "HSE06": 10.22, "HISS": 11.74, "r²SCAN": 8.83}, {"member": "1.7 Å into the amorphous SiO₂ from interface 1, Si₃N₄ under SiO₂ (at Si181, which was bonded to four O)", "HSE06": 8.71, "HISS": 10.18, "r²SCAN": 7.37}, {"member": "5.3 Å into the amorphous SiO₂ from interface 1, Si₃N₄ under SiO₂ (at Si164, which was bonded to four O)", "note": "A cell of twice the area moves HSE06's energy of charge −2 by +0.15 eV, so the values aren't converged to better than that.", "HSE06": 11.22, "HISS": 12.75, "r²SCAN": 9.87}], "agreement": {"margin": 0.05, "all methods": {"on_each_member's_sign": {"agree": 4, "disagree": 0}, "on_each_pair's_order": {"agree": 6, "disagree": 0}}, "HISS against HSE06": {"on_each_member's_sign": {"agree": 4, "disagree": 0}, "on_each_pair's_order": {"agree": 6, "disagree": 0}, "mean_difference": 1.48, "mean_absolute_difference_as_percent_of_the_mean_size": 14.8, "mean_absolute_difference_in_changes_between_members_as_percent_of_their_mean_size": 5.5}, "r²SCAN against HSE06": {"on_each_member's_sign": {"agree": 4, "disagree": 0}, "on_each_pair's_order": {"agree": 6, "disagree": 0}, "mean_difference": -1.35, "mean_absolute_difference_as_percent_of_the_mean_size": 13.5, "mean_absolute_difference_in_changes_between_members_as_percent_of_their_mean_size": 3.5}}}]}